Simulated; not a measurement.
{"formula": "ScVO2(SeO3)2", "space_group": "P2_1/c", "property": "point defect", "of": {"defect": "O vacancy", "site": ["O", "4e", 0.4956, 0.5723, 0.9694]}, "method": {"name": "r²SCAN supercell at one k-point, searched from several starting structures in PBEsol, corrected for its size, and set against HSE06's band edges", "program": "VASP 6.6.1, with our DFT code for the band edges and the permittivity, our DFT code for the search for higher spins, and pydefect 0.10.1 for the correction", "known_error": "Seven anion vacancies' levels were 0.6 eV from measured ones on average; formation energies were 0.5 eV off for Schottky and Frenkel pairs, nearly all in halides, and a like calculation of neutral oxygen vacancies was 0.8 eV off."}, "notes": ["The remaining notes are on the crystal's structure and ground state.", "A real form can lie above another if it is made at high pressure or temperature. DFT can also misrank two forms, as r²SCAN puts rutile above anatase, and hcp Co above bcc.", "In our tests on thirteen oxides of pentavalent V, the gap in r²SCAN was from 13% narrower than the measured one to 30% wider, and more often wider."], "caution": "Some of these results are doubtful; see the notes after them.", "values": {"host_band_gap_eV": 3.96, "stable_charges": [2, 1, 0, -1, -2], "transition_levels": [{"charges": "+2/+1", "above_valence_band_eV": 1.52, "below_conduction_band_eV": 2.44}, {"charges": "+1/0", "above_valence_band_eV": 2.33, "below_conduction_band_eV": 1.63}, {"charges": "0/-1", "above_valence_band_eV": 2.66, "below_conduction_band_eV": 1.3}, {"charges": "-1/-2", "above_valence_band_eV": null, "below_conduction_band_eV": null}], "formation_energy_with_fermi_level_at_valence_band_top_eV": {"+2": -1.31, "+1": 0.21, "0": 2.54, "-1": 5.2, "-2": 8.75}, "formation_energy_with_fermi_level_in_mid_gap_eV": 2.19, "growth_for_these_energies": {"favours_the_defect": "most", "chemical_potentials_from_elements_at_0_K_eV": {"O": -1.12}, "in_equilibrium_with": ["elemental Se", "solid Sc₂(SeO₃)₃ from the Materials Project", "solid ScV₃O₉ from Alexandria"]}, "opposite_growth": {"chemical_potentials_from_elements_at_0_K_eV": {"O": -1.1}, "in_equilibrium_with": ["O₂ gas at 1000 K and 1 bar"], "adds_to_formation_energy_eV": 0.02}, "unpaired_electrons": {"+2": 0, "+1": 1, "0": 0, "-1": 1, "-2": null}, "capture_of_a_carrier": {"charge_before": 0, "captures": "hole", "zero_phonon_line_eV": 2.33, "relaxation_energy_eV": 0.95, "mean_phonon_energy_meV": 59, "huang_rhys_factor": null, "classical_barrier_to_nonradiative_capture_eV": 0.5, "emission_peak_if_radiative_eV": 1.38, "emission_width_at_300_K_eV": 0.62}}, "structure": {"cell": {"a": 6.621, "b": 15.919, "c": 6.683, "beta": 92.87}, "sites": [["Sc", "4e", 0.0584, 0.1983, 0.3555], ["V", "4e", 0.3314, 0.0166, 0.3152], ["Se", "4e", 0.0417, 0.1049, 0.851], ["Se", "4e", 0.4338, 0.684, 0.9731], ["O", "4e", 0.0247, 0.1766, 0.0361], ["O", "4e", 0.07, 0.1818, 0.6776], ["O", "4e", 0.1205, 0.0688, 0.3676], ["O", "4e", 0.2088, 0.5809, 0.6926], ["O", "4e", 0.2511, 0.6836, 0.1374], ["O", "4e", 0.37, 0.2177, 0.3828], ["O", "4e", 0.4242, 0.0618, 0.1301], ["O", "4e", 0.4956, 0.5723, 0.9694]], "relaxed_in": "r²SCAN", "starting_structure": "a measured one from the Crystallography Open Database"}, "ground_state": {"method": "r²SCAN", "program": "our DFT code", "energy_above_hull_meV_per_atom": 7, "magnetic_order": "none"}, "notes_on_the_results": {"notes": ["Charges from +2 to −2 were calculated, in a supercell of 96 atoms whose images lie 9.2 Å apart. There, at one mean-value k-point, away from Γ, VASP relaxed 14 defect structures with PBEsol, and then, with r²SCAN, the best at each charge that the defect held. A relaxation stops, often at its first step in the second functional, once it is predicted to gain under 4 meV more in the first or 8 meV in the second, and that gain is counted. One that runs out of steps may have up to 50 meV left. The size correction (after Kumagai and Oba) uses a static permittivity of 7.0 to 10.4 by axis. Of the two sites on which it settled, it is on the one that is lowest at a charge of +2, by 0.04 eV in PBEsol. Its other charges were started only there, and on another site its levels may differ. Of the eight sites that O has, only three were calculated.", "Aligned by the mean electrostatic potential, HSE06's valence-band top lies 0.57 eV below r²SCAN's, and its conduction-band bottom 0.64 eV above r²SCAN's, whose gap is 2.75 eV with the supercell's settings. Unless it is said below, a deep level stays put while those edges move, so its depth changes by that edge's shift.", "At a charge of +2, its nearest Se (at first 1.83 Å away) moves about 0.45 Å outwards, and its 2 nearest V (at first 2.00 to 2.03 Å away) move about 0.15 Å outwards. At a charge of +1, with one unpaired electron and 81% of the atoms' spin on one Se and two O, its nearest Se (at first 1.83 Å away) moves about 0.15 Å outwards, and its 2 nearest V (at first 2.00 to 2.03 Å away) move about 0.15 Å outwards. At a charge of 0, its nearest Se (at first 1.83 Å away) moves about 0.3 Å inwards, and its 2 nearest V (at first 2.00 to 2.03 Å away) move about 0.05 Å outwards. At a charge of −1, with one unpaired electron and 53% of the atoms' spin on one Se, one O atom nearby moves 1.2 Å, to lie between two empty sites, and then has 2 V at 1.77 to 1.84 Å, while 3 other O atoms move 0.8 to 0.9 Å. At a charge of −2, its nearest Se (at first 1.83 Å away) moves about 0.25 Å inwards, and its 2 nearest V (at first 2.00 to 2.03 Å away) move by up to 0.6 Å outwards and 0.2 Å inwards.", "Where a closed shell's last filled and first empty orbitals lay close in energy and were at least partly localised, our DFT code relaxed it in r²SCAN both without spin and as a triplet. For the charge of −2, where they lay 0.45 eV apart, the triplet puts an electron into the conduction band, and so isn't counted as a state of the defect; its total energy is 0.09 eV higher than the closed shell's. With the true, wider gap the defect might hold such a triplet, so the spin at −2 is unsure in r²SCAN. No state with opposed spins and no net moment was sought.", "At a charge of 0 the defect can capture a hole from the valence-band top, which frees 2.33 eV. The atoms then move, by 6.0 amu^½ Å in mass-weighted distance, and give 0.95 eV to phonons, so the emission peaks at 1.38 eV. Of that relaxation, 0.29 eV is the correction for the cell's size, mostly for the ions' polarisation beyond it. The motion and its forces are only those within the cell. By the forces that set off that motion, the phonons' mean energy is 59 meV, and so the Huang–Rhys factor is 16. That makes the band 0.56 eV wide at half its height in the cold, and 0.62 eV at 300 K. The two states' parabolas cross 0.50 eV up, which is the classical barrier to capture without light. Any error in HSE06's gap passes into these energies. Stiff modes rule the phonons' mean energy, and far softer ones the atoms' motion, so that Huang–Rhys factor can't be trusted. The hole is taken from its band's edge, though by this method it first traps itself in this crystal, by 0.47 eV, which would lower the zero-phonon line by as much. In our tests in GaN, this method's emission peaks were 0.15 to 0.9 eV too low.", "It didn't settle on every site, so a lower one may have been missed.", "O₂ is taken as no richer than at 1000 K and 1 bar, and all else is at 0 K. With the Fermi level less than 0.65 eV above the valence-band top its energy is below zero, so it would form until it had pushed the Fermi level back.", "The level (−1/−2) lies inside r²SCAN's own conduction band, and would leave the gap if it moved with that edge to HSE06's. By this method, the last electron at a charge of −2 is bound hardly more deeply, if at all, than one that traps itself in the perfect crystal, which gains 0.82 eV with its self-interaction avoided. So it may belong or pass to the host, and that charge may not be stable. Only the nearest neighbours are listed, so longer bonds may be left out. In such a compound of V, HSE06's gap may be too wide as well as too narrow, and the levels' depths err with it. The edges' error also passes into the formation energies of charged states, and of those with a shallow or localised carrier.", "At one or more charges, the potentials at the distant atoms, on which the correction for the supercell's size is aligned, disagree among themselves. So that correction is unusually uncertain there, and the values that it's likeliest to spoil aren't given.", "The remaining notes are on the crystal's structure and ground state.", "The crystal lies 7 meV per atom above another structure of this formula, a measured one (COD 4336278) in space group P2_1/c too but with its atoms arranged differently."]}, "run_times": {"this_property": ["Our DFT code, r²SCAN single point (48 atoms, 16 k-points): 14 s on 16 vCPUs (AMD EPYC).", "Our DFT code, HSE06 single point with band energies (48 atoms, 16 k-points, bands at 1 k-point): 7.8 min on 32 vCPUs (AMD EPYC).", "Our DFT code, r²SCAN single point with band energies (48 atoms, 30 k-points, bands at 4 k-points): 20 s on 16 vCPUs (AMD EPYC).", "Our DFT code, r²SCAN DFPT Γ-point phonons, permittivity and Born charges with their ground state (48 atoms, 24 k-points, further k-points of its own for the field's response): 5.2 min on 16 vCPUs (AMD EPYC).", "pydefect, finite-size charge corrections, 17 runs: 2 to 4 s each on 4 vCPUs, summing to 58 s.", "Our DFT code, r²SCAN relaxation of a supercell's atoms, to compare its spins, 2 runs (95 atoms, 1 k-point): 5.8 min (4 steps) and 1.7 h (spin-polarised, 20 steps) on 4 vCPUs (Intel Xeon).", "Its runs, timed or not, include those on the perfect crystal, and any on an element, but not those behind its hull of competing phases."]}}